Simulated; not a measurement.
{"formula": "La2ZnO4", "space_group": "Pnma", "property": "band gap under pressure", "method": {"name": "r²SCAN, from cells of slightly less and more volume with the shape and atoms relaxed, at 0 K", "program": "dft", "known_error": "In our tests of r²SCAN on nine mostly stiff crystals without moments, the gap's dE/d ln V was on average 1.0 eV from the measured one and its dE/dP 7 meV per GPa, though a soft crystal's error per GPa can be many times that."}, "notes": ["The remaining notes are on the crystal's structure and ground state.", "The gap in r²SCAN is typically 20 to 30% too narrow, by our tests."], "caution": "Some of these results are doubtful; see the notes after them.", "values": {"gap_slope_with_pressure_meV_per_GPa": null, "gap_slope_with_log_volume_eV": null, "least_direct_gap_slope_with_log_volume_eV": null, "hydrostatic_bulk_modulus_GPa": 90.8}, "structure": {"cell": {"a": 11.389, "b": 3.835, "c": 11.044}, "sites": [["La", "4c", 0.0972, 0.25, 0.1935], ["La", "4c", 0.113, 0.25, 0.5931], ["Zn", "4c", 0.1896, 0.25, 0.8838], ["O", "4c", 0.0177, 0.25, 0.3932], ["O", "4c", 0.0339, 0.25, 0.8268], ["O", "4c", 0.2535, 0.25, 0.0368], ["O", "4c", 0.2799, 0.25, 0.7403]], "relaxed_in": "r²SCAN", "starting_structure": "a calculated one from the Materials Project"}, "ground_state": {"method": "r²SCAN", "program": "dft", "energy_above_hull_meV_per_atom": 37, "band_gap_eV": 3.29, "magnetic_order": "none"}, "notes_on_the_results": {"notes": ["With 2% less and more volume (steps of 0.02 in ln V), and the shape and atoms relaxed, the pressure changes by +1.79 and −1.84 GPa, which is a bulk modulus of 90.8 GPa. Each 1% of volume changes a by 0.21%, b by 0.24% and c by 0.55%.", "The r²SCAN gap changes by +65 meV when squeezed and by −54 meV when stretched. Those make no single slope. The squeezed side alone gives a dE/d ln V of −3.24 eV and the stretched side −2.72, and neither counts as a result.", "The least direct gap changes by +68 meV when squeezed and by −60 meV when stretched. Those make no single slope. The squeezed side alone gives a dE/d ln V of −3.42 eV and the stretched side −3.02, and neither counts as a result."]}, "run_times": {"this_property": ["r²SCAN relaxation in a fixed cell, 8 runs (28 atoms, 90 k-points): from 27 s (3 steps) to 54 s (6 steps) on 16 vCPUs (AMD EPYC), summing to 5.1 min.", "r²SCAN single point with band energies, 3 runs (28 atoms, 20 k-points, bands at 25 k-points): 14 to 17 s each on 16 vCPUs (AMD EPYC), summing to 46 s.", "Together these used 94 vCPU-minutes."]}}